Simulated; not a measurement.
{"formula": "Cu2O2F", "space_group": "C2/c", "property": "orbital make-up of the electronic states", "method": {"name": "r²SCAN, with Löwdin's projections of the states", "program": "our DFT code", "known_error": "In our tests on 61 crystals, our DFT code and VASP agreed within 0.05 eV on a centre and 1 point on a share nine times in ten, but another choice of orbitals often changes a share by 10 to 60% of itself, and typically moves a centre by 0.1 eV, or by 0.3 for an early metal's d and 0.7 for a metal's p."}, "notes": ["Our DFT code projects the states on free atoms' orbitals, made orthogonal by Löwdin's method, and our own script averages over energy, so counts and shares are approximate.", "A shell's centre is the mean energy of the middle 80% of its filled states, over all its element's atoms, and its marks are the means around their 10% and 90% points. Its count includes its share of the bonds, so a formally empty shell has one too.", "What a shell has below the lowest energy that is counted, as in the 2s bands of N, O and F, is left out, so its count can be short.", "Energies are from the Fermi level, and states are counted down to −12 eV. A shell may have gaps between its marks, so its centre is a mean and needn't be a level. Weight in a distant band can pull a mark far out, and the centre too.", "Densities of states are of both spins, and are converged to about 5%, except beside narrow peaks and in dips. Those at the Fermi level are averaged over about 0.1 eV, so beside a steep edge they take in its tail.", "The rest of the states lies in shells that aren't named, such as most elements' outer s, or in no orbital, as between the atoms. Most metals' empty p shells aren't projected on, so their neighbours' counts and shares take in part of that weight.", "The remaining notes are on the crystal's structure and ground state.", "Without a U, r²SCAN can turn an insulating oxide or halide with moments into a metal.", "r²SCAN can give a metal moments that are too large, or that the real one lacks, and can choose the wrong order."], "structure": {"cell": {"a": 9.652, "b": 4.649, "c": 6.629, "beta": 132.15}, "sites": [["Cu", "8f", 0.1764, 0.0078, 0.0269], ["O", "8f", 0.1754, 0.177, 0.7707], ["F", "4e", 0, 0.2657, 0.25]], "relaxed_in": "r²SCAN", "starting_structure": "a calculated one from the Alexandria database"}, "values": {"filled_shells": {"Cu 3d": {"electrons_per_atom": 9.1, "centre_eV": -3.03, "lower_mark_eV": -5.9, "upper_mark_eV": -1.4}, "O 2p": {"electrons_per_atom": 5.0, "centre_eV": -3.96, "lower_mark_eV": -6.8, "upper_mark_eV": -1.0}, "F 2p": {"electrons_per_atom": 5.6, "centre_eV": -5.24, "lower_mark_eV": -6.8, "upper_mark_eV": -2.6}}, "states_at_the_fermi_level_per_eV_per_atom": 0.14, "mean_states_per_eV_per_atom_in_ranges_from_the_fermi_level": {"−1.5 to 0 eV": 0.58, "−0.3 to 0 eV": 0.18, "0 to 0.3 eV": 0.37, "0 to 1.5 eV": 0.4}, "shares_at_the_fermi_level_percent": {"Cu 3d": 46, "O 2p": 44, "F 2p": 5, "the rest": 5}, "states_at_the_fermi_level_per_eV_per_atom_of_its_element": {"Cu 3d": 0.16, "O 2p": 0.15, "F 2p": 0.035}}, "ground_state": {"method": "r²SCAN", "program": "our DFT code", "energy_above_hull_meV_per_atom": 89, "magnetic_order": "antiferromagnetic"}, "notes_on_the_results": {"notes": ["Within 1.5 eV of the Fermi level the density of states, per eV and atom and averaged over about 0.1 eV, is highest (1.23) at −1.00 eV. Within 1.5 eV of the Fermi level it is lowest (0.007) at the upper end of that range."]}, "run_times": {"this_property": ["Our DFT code, r²SCAN single point with density of states (10 atoms, 9×9×9 k-mesh, 17×17×17 k-mesh for the density of states, spin-polarised): 4.4 min on 16 vCPUs (AMD EPYC)."]}}